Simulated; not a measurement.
{"step": "Al(C2H5)3F* → Al(C2H5)2F* + C2H5*", "face": "RhAl(110)", "about": "Part of a network of reactions for the thermal atomic layer deposition of RhAl on itself. The slab was cut from the crystal at rev-vdW-DF2's lattice (a = 2.990 Å), and is 6.4 Å thick, with its lowest 50% of atoms held and Al and Rh outermost. In rev-vdW-DF2 it had the lowest surface energy of 8 endings of 5 low-index faces that aren't polar, each in its smallest cell, at chemical potentials midway between those of the film's equilibria with its two neighbouring solids. In rev-vdW-DF2's tests of this slab with Cl, CO and an adatom, a finer k-mesh than the energies' moved an energy of adsorption by up to 0.04 eV (2.3%), a wider cell (where the site was the same) by 0.009 eV (0.5%), and more held layers by 0.06 eV (3.7%), where the percentages are of those energies' mean size.", "method": "Plane-wave PAW DFT in our DFT code. rev-vdW-DF2 made the structures and vibrations, from starts that learned potentials proposed, and r²SCAN+rVV10, optB88-vdW and RPBE are single points on those structures. optB88-vdW is close kin to rev-vdW-DF2, so their agreement shows little, and RPBE has no dispersion, so it binds large fragments too weakly. A star marks what is adsorbed. Each fragment is alone in its cell on a clean face, where a film that grows is crowded and rough. Energies are electronic, with no zero-point energy unless they say so. The slab is Al32Rh32, with its lowest 32 atoms held, in a cell of 1.01 nm² by 27.5 Å, with a dipole correction. Its k-mesh is 2×2 shifted for structures and 3×3 for energies, which are extrapolated from a Gaussian smearing of 0.2 eV. Each energy had a search for lower electronic states. rev-vdW-DF2's also tested for a magnet, and the other methods have spin only where it found one. Wavenumbers are with the slab held still, so by the reduced mass the stretch of a bond to one of its atoms is too low, by up to about half where that atom is much the lighter. Reactants and products are each at their lowest found, and apart, from runs that aren't among those timed here. Atoms count as bonded within 1.22 times the sum of their covalent radii plus 0.1 Å, and hollows of different stacking aren't told apart.", "search": "The learned potential PET-MAD began 18 scans and 40 guesses with the bonds half made, and refined the lowest, which it also tried at 24 other places. Another learned potential climbed from 32 copies of the lowest tops. A second search began from a low pose of Al(C2H5)3F* that DFT had relaxed, and DFT also tried pulling that apart. DFT tried 5 of the lowest paths, and a lower one may exist. Moves between sites and conformers are taken to be faster than the step. One calculator jumped between all these structures, which is the likely cause of any warning on its trajectory's energy.", "known_errors": ["Against 15 barriers of small molecules on Ru, Rh, Ir and NiAl, derived from measurements (three are those of functionals that match molecular beams, one of them RPBE), the mean absolute error was 0.41 eV (46% of the mean size) in rev-vdW-DF2, 0.50 (55%) in r²SCAN+rVV10, 0.35 (39%) in optB88-vdW and 0.16 (18%) in RPBE. On average rev-vdW-DF2 put the 7 from the gas 0.56 eV (77%) too low, the 5 splittings on the surface 0.29 eV (31%) too low and the 3 recombinations 0.28 eV (22%) too high. In rev-vdW-DF2, 29 differences between them of over 0.2 eV (0.87 on average) were 58% off, and 86% had the right sign. So rev-vdW-DF2 missed our pass mark (0.2 eV and 25%, with differences under 50% off and 85% right in sign). RPBE met it. Trends between faces are barely tested. No measured case had a halogen, a precursor or a large ligand, or was on Mo or a silicide.", "In all 26 whole reactions that were checked against tabulated enthalpies (of metal halides, carbonyls and RuO₄), all four methods put the way from the gaseous precursor to the film too far uphill, by a mean 1.6 to 1.9 eV a molecule (47% to 57% of the mean size). Their spread doesn't show this error, and how it's shared among the steps is unknown.", "A random 162 steps were searched again on PET-MAD alone, about three times as hard and from another seed. In rev-vdW-DF2 its top was over 0.1 eV lower (about 14% of a typical barrier) in 24, and that much higher in 11. Only 10 of the lower ones were converged saddles that lead to the products, and those were at most 0.5 eV lower.", "As a test of the program alone, VASP made r²SCAN+rVV10 single points on the same structures for 1099 steps of smaller fragments without spin. Its barriers differed from our DFT code's by a mean 0.004 eV (0.6% of their mean size), and by at most 0.03."], "outcome": "The top is a saddle that was converged on DFT's forces, with a negative curvature along its mode. DFT relaxations from its two sides gave the structures before and after it. Those could stop at 0.05 eV/Å, so either may be a shelf and no true minimum. The Al–C distance is already 2.62 Å in the minimum before this saddle, as such a bond is stretched in the reactant too.", "top_above_the_reactants_eV": {"rev-vdW-DF2": 0.12, "r²SCAN+rVV10": 0.13, "optB88-vdW": 0.09, "RPBE": 0.04, "range": "0.09 eV, of values near zero (0.04 eV without RPBE)"}, "reaction_energy_eV": {"rev-vdW-DF2": -0.44, "r²SCAN+rVV10": -0.28, "optB88-vdW": -0.51, "RPBE": -0.85, "range": "0.57 eV, 110% of their mean size (0.23 eV without RPBE)", "signs": "agree"}, "rates": {"about": "By transition-state theory, at kT/h over the highest in free energy of the top and the two sides, with no tunnelling, diffusion or count of equivalent paths. Where two fragments meet, a constant is per site, and is to be multiplied by both coverages. The adsorbate's atoms vibrate harmonically on a rigid slab, with imaginary modes and those under 50 cm⁻¹ raised to that, which understates the entropy of what is loosely bound.", "°C": [200, 300, 400], "forward": {"rev-vdW-DF2_zero_point_change_to_the_top_eV": -0.02, "rev-vdW-DF2_prefactor_over_the_top_at_300_°C_per_s": "1.4e+13", "log10_rate_constant_per_s": {"rev-vdW-DF2": [12.0, 12.3, 12.4], "r²SCAN+rVV10": [11.9, 12.2, 12.4], "optB88-vdW": [12.4, 12.6, 12.7], "RPBE": [12.9, 13.0, 13.0], "range": [1.0, 0.8, 0.6], "range_without_RPBE": [0.5, 0.4, 0.3]}}, "backward": {"rev-vdW-DF2_zero_point_change_to_the_top_eV": -0.02, "rev-vdW-DF2_prefactor_over_the_top_at_300_°C_per_s": "3.7e+11", "log10_rate_constant_per_s": {"rev-vdW-DF2": [5.8, 6.8, 7.5], "r²SCAN+rVV10": [7.4, 8.1, 8.6], "optB88-vdW": [5.4, 6.5, 7.2], "RPBE": [2.3, 3.9, 5.1], "range": [5.1, 4.2, 3.5], "range_without_RPBE": [2.0, 1.6, 1.4]}}}, "in_rev-vdW-DF2": {"apart": {"Al(C2H5)3F*": "Al to 2 Al and 2 Rh; C to 1 Rh (×2); F to 1 Al", "Al(C2H5)2F*": "Al to 2 Al and 2 Rh; C to 1 Rh; F to 1 Al", "C2H5*": "C to 1 Rh"}, "along_the_path": {"before": {"eV_against_the_top_on_the_structures_mesh": -0.1, "parting_Al1–C2_Å": 2.62, "bonded": "Al to 2 Al and 2 Rh; C to 1 Rh (×2); F to 1 Al"}, "top": {"eV_against_the_top_on_the_structures_mesh": 0.0, "parting_Al1–C2_Å": 3.16, "bonded": "Al to 2 Al and 2 Rh; C to 1 Al; C to 1 Rh; F to 1 Al"}, "after": {"eV_against_the_top_on_the_structures_mesh": -0.51, "parting_Al1–C2_Å": 3.89, "bonded": "Al to 2 Al and 2 Rh; C to 1 Rh (×2); F to 1 Al"}}, "at_the_top": {"bonds_to_the_slab_Å": {"Al1–Rh(s)": [2.45, 2.6], "Al1–Al(s)": [2.84, 2.96], "C2–Al(s)": [2.29], "C16–Rh(s)": [2.32], "F23–Al(s)": [1.93]}, "own_bonds_Å": {"C2–C5": 1.54, "Al1–C9": 1.98, "C9–C12": 1.54, "Al1–C16": 2.31, "Al1–H18": 1.98, "C16–C19": 1.53, "Al1–F23": 1.85}, "bader_charge_e": -0.41, "bader_charges_e": {"Al1": 2.12, "C2": -0.42, "C5": 0.02, "C9": -0.65, "C12": 0.03, "C16": -0.32, "C19": 0.03, "F23": -0.95}, "work_function_eV": {"clean": 5.05, "with_it": 4.26}, "d_band_centre_of_the_bonded_atoms_when_clean_eV": -1.62, "largest_move_of_a_slab_atom_Å": 0.26, "wavenumbers_cm-1": "114i 40 73 84 89 113 128 130 146 152 174 211 220 231 235 241 259 270 289 306 334 364 461 468 589 605 620 904 908 920 939 955 965 975 977 1004 1172 1194 1195 1216 1224 1325 1332 1350 1354 1369 1379 1396 1408 1421 1427 1433 1442 1457 2672 2742 2751 2890 2892 2904 2908 2915 2940 2952 2968 2983 2994 3003 3028", "structure_Å": "Al1 0.00 0.00 1.97; C2 2.48 1.95 1.93; H3 3.48 1.46 2.07; H4 1.85 1.27 2.50; C5 2.51 3.28 2.70; H6 1.51 3.73 2.78; H7 3.17 4.05 2.25; H8 2.88 3.11 3.73; C9 -0.50 0.98 3.61; H10 0.08 0.59 4.47; H11 -0.18 2.03 3.49; C12 -2.00 0.94 3.93; H13 -2.36 -0.08 4.12; H14 -2.25 1.54 4.82; H15 -2.61 1.34 3.10; C16 -0.95 -2.10 2.19; H17 -0.18 -2.89 2.22; H18 -0.63 -1.50 3.09; C19 -2.29 -2.69 2.61; H20 -3.10 -1.94 2.66; H21 -2.22 -3.19 3.60; H22 -2.64 -3.49 1.91; F23 1.59 -0.94 2.07; Al(s) 1.85 -1.20 0.18; Al(s) -1.73 1.33 -0.04; Rh(s) 0.92 1.38 -0.04; Rh(s) -0.93 -1.20 0.05; Al(s) 3.51 1.27 0.00"}}, "doubts": ["Some of these results are doubtful; see the notes after them."], "notes_on_the_results": {"doubts": ["Al(C2H5)3F* is 0.16 eV higher in rev-vdW-DF2 in the lowest pose found with no bond past the usual limit."]}, "run_times": ["a search for a fragment's poses with the learned potential PET-MAD (87 atoms): 785 s on 16 vCPUs (Intel Xeon).", "a search for a step's saddles with the learned potential PET-MAD, 2 runs (87 atoms): 1,331 to 2,207 s each on 16 vCPUs (AMD EPYC, Intel Xeon).", "rev-vdW-DF2 search for a saddle and its ends in our DFT code, with the learned potential PET-MAD choosing the steps, 3 runs (87 atoms): 1,134 to 3,137 s each on 16 vCPUs (AMD EPYC, Intel Xeon).", "rev-vdW-DF2 relaxation of a slab in our DFT code (64 atoms): 21 s on 16 vCPUs (AMD EPYC).", "rev-vdW-DF2 single point on a slab in our DFT code, with a search for lower electronic states, 3 runs (64 to 87 atoms): 18 to 259 s each on 16 vCPUs (AMD EPYC, Intel Xeon).", "r²SCAN+rVV10 single point on a slab in our DFT code, with a search for lower electronic states, 2 runs (64 to 87 atoms): 151 to 222 s each on 16 vCPUs (Intel Xeon).", "optB88-vdW single point on a slab in our DFT code, with a search for lower electronic states, 2 runs (64 to 87 atoms): 44 to 114 s each on 16 vCPUs (Intel Xeon).", "RPBE single point on a slab in our DFT code, with a search for lower electronic states, 2 runs (64 to 87 atoms): 25 to 32 s each on 16 vCPUs (AMD EPYC).", "searches for saddles and their ends with a learned potential, and not DFT (87 atoms): 24 s on one shared H100.", "rev-vdW-DF2 force constants of an adsorbate by finite differences in our DFT code, 4 runs (87 atoms): 440 to 552 s each on 16 vCPUs (AMD EPYC, Intel Xeon)."]}